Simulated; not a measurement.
{"formula": "Ba8Bi4H2O", "space_group": "I4/mmm", "property": "electric field gradients and quadrupole couplings", "method": {"name": "r²SCAN+rVV10", "program": "dft", "known_error": "In our tests on 74 crystals, 83 quadrupole couplings of various elements lay typically 10% from the measured ones, and within 25% four times in five, though small ones can be far off."}, "notes": ["The gradients are for atoms at rest. Vzz is the tensor's principal value of largest size. A coupling is the size of eQVzz/h, for the isotope's tabulated quadrupole moment Q (Stone, IAEA, INDC(NDS)-0833, 2021, and for Bi arXiv:2503.19488). A site's number counts its element's sites in the structure's order. The gradients are calculated with harder PAW data than usual, which can change the gradients at elements other than Bi by about a tenth.", "Spin–orbit coupling is left out, which can move the gradients at and beside Bi. In our tests it moved some heavy elements' by next to nothing, and Bi's in Bi₂Se₃ by over half.", "Our tests had no ²H. Where water or a CH₃, NH₃ or NH₄ group turns, a measured coupling is an average, and can be far smaller.", "The remaining notes are on the crystal's structure and ground state.", "The ground state's two gaps alone don't show whether spin–orbit coupling has inverted the bands.", "Without spin–orbit coupling, the gap in r²SCAN+rVV10 of a compound of Pb, Bi or Po can be far wider than the real one, as it is in PbTe and Bi₂Te₃.", "With spin–orbit coupling a gap in r²SCAN+rVV10 is usually too narrow, unless the bands are inverted, so it needn't be nearer the real one than the gap without."], "values": {"sites": {"Ba1": {"Vzz_1e21_V_per_m2": -20.6, "asymmetry": 0.38, "isotope": "137Ba", "quadrupole_coupling_size_MHz": 118, "highest_NQR_line_MHz": 60.2}, "Ba2": {"Vzz_1e21_V_per_m2": -8.02, "asymmetry": 0.0, "isotope": "137Ba", "quadrupole_coupling_size_MHz": 45.7, "highest_NQR_line_MHz": 22.9}, "Ba3": {"Vzz_1e21_V_per_m2": 1.88, "asymmetry": 0.0, "isotope": "137Ba", "quadrupole_coupling_size_MHz": 10.7, "highest_NQR_line_MHz": 5.37}, "Ba4": {"Vzz_1e21_V_per_m2": -5.34, "asymmetry": 0.0, "isotope": "137Ba", "quadrupole_coupling_size_MHz": 30.5, "highest_NQR_line_MHz": 15.2}, "Bi1": {"Vzz_1e21_V_per_m2": -1.67, "asymmetry": 0.0, "Vzz_axis": "along c (along its bonds to Ba and H)", "isotope": "209Bi", "quadrupole_coupling_size_MHz": 17.0, "highest_NQR_line_MHz": 2.84}, "Bi2": {"Vzz_1e21_V_per_m2": -8.46, "asymmetry": 0.0, "Vzz_axis": "along c (towards a neighbouring Ba)", "isotope": "209Bi", "quadrupole_coupling_size_MHz": 86.3, "highest_NQR_line_MHz": 14.4}, "O": {"Vzz_1e21_V_per_m2": 5.75, "asymmetry": 0.0, "isotope": "17O", "quadrupole_coupling_size_MHz": 3.56, "highest_NQR_line_MHz": 1.07}, "H": {"Vzz_1e21_V_per_m2": -0.046, "asymmetry": 0.0, "isotope": "2H", "quadrupole_coupling_size_MHz": 0.0031, "highest_NQR_line_MHz": 0.0024}}}, "structure": {"cell": {"a": 5.225, "c": 38.235}, "sites": [["Ba", "4c", 0, 0.5, 0], ["Ba", "4d", 0, 0.5, 0.25], ["Ba", "4e", 0, 0, 0.084], ["Ba", "4e", 0, 0, 0.3403], ["Bi", "4e", 0, 0, 0.1795], ["Bi", "4e", 0, 0, 0.4328], ["O", "2a", 0, 0, 0], ["H", "4e", 0, 0, 0.271]], "relaxed_in": "r²SCAN+rVV10", "starting_structure": "a calculated one from the Materials Project"}, "ground_state": {"method": "r²SCAN+rVV10", "program": "dft", "energy_above_hull_meV_per_atom": 6, "magnetic_order": "none"}, "notes_on_the_results": {"notes": ["By Löwdin's projections, Bi1's p orbital along the axis of Vzz holds 1.31 electrons, and the two across it 1.32 each on average; Bi2's p orbital along the axis of Vzz holds 1.33 electrons, and the two across it 1.32 each on average. These counts move charge from anions to cations, so they compare only between sites with like neighbours, and to about 0.03 electron. In our tests an imbalance of under 0.2 electron followed the gradient poorly."]}, "run_times": {"this_property": ["r²SCAN+rVV10 single point with electric field gradients (15 atoms, 81 k-points, 800 eV cutoff): 3.1 min on 4 vCPUs (AMD EPYC).", "r²SCAN+rVV10 single point (15 atoms, 81 k-points): 58 s on 4 vCPUs (AMD EPYC).", "Together these used 16 vCPU-minutes."]}}